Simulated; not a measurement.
{"formula": "SbSeI", "space_group": "Pnma", "property": "relaxed structure and ground state", "method": {"name": "revPBE+D3", "program": "dft", "in_general": "The crystal is relaxed with density functional theory in a plane-wave PAW code, using revPBE+D3, with spin. That is revPBE, a GGA functional, with the D3(BJ) correction for dispersion forces. DFT starts from a learned potential's guess (PET-MAD or PET-OMat) where that lies near the starting structure, and from the starting structure too where the guess goes far. A few collinear magnetic orders are tried wherever a moment survives, and the relaxation keeps the starting symmetry unless such an order lowers it. All this is at 0 K, for perfectly ordered crystals, without zero-point energy, spin–orbit coupling or a Hubbard U.", "caveats": ["Spin–orbit coupling, which is left out, may narrow this gap. In our tests on 207 iodides, pooled over methods from PBE and r²SCAN to hybrids and G₀W₀, it took 0.2 eV off the gap in the median, and up to 0.5."]}, "structure": {"cell": {"a": 8.519, "b": 4.085, "c": 10.245}, "sites": [["Sb", "4c", 0.1299, 0.25, 0.1281], ["Se", "4c", 0.3317, 0.25, 0.4459], ["I", "4c", 0.012, 0.25, 0.6698]], "relaxed_in": "revPBE+D3", "starting_structure": "a measured one from the Crystallography Open Database", "before_relaxation": {"space_group": "Pnma", "cell": {"a": 8.698, "b": 4.127, "c": 10.412}, "sites": [["Sb", "4c", 0.1183, 0.25, 0.1285], ["Se", "4c", 0.3346, 0.25, 0.4518], ["I", "4c", 0.0156, 0.25, 0.6735]]}}, "values": {"volume_Å3_per_atom": 29.71, "density_g_per_cm3": 6.1, "formation_energy_eV_per_atom": -0.33, "band_gap_eV": 1.32, "least_direct_gap_eV": 1.4, "magnetic_order": "none"}, "measured": ["Measured at an unlisted temperature: a = 8.698 Å, b = 4.127 Å and c = 10.412 Å (Ibanez et al., Journal of Solid State Chemistry, 1983; COD 1008204). The relaxed volume is 4.6% smaller. In the measured cell, the relaxed fractional coordinates put every atom within 0.11 Å of its measured place."], "notes_on_the_results": {"notes": ["Relaxed SbSeI: space group Pnma, 12 atoms in the primitive cell, 29.71 Å³ per atom, 6.10 g/cm³", "Neighbours: Sb has 3 Se (1 at 2.65 and 2 at 2.79 Å) and 4 I (2 at 3.15 and 2 at 3.70 Å) [1 more Se at 3.68 Å]. Se has 3 Sb (1 at 2.65 and 2 at 2.79 Å). I has 4 Sb (2 at 3.15 and 2 at 3.70 Å, the nearest two 81° apart). The shortest Sb–Sb distance is 4.00 Å.", "The strongest bonds, judged by their lengths, form chains, and the shortest contact between those is Se–I at 3.56 Å.", "Formation energy: −0.330 eV per atom, from rhombohedral Sb (space group R-3m), trigonal Se (space group P3_121) and solid I₂ (space group Cmce).", "Magnetism: no moments survive from a start with parallel spins.", "Band gap (revPBE+D3): 1.32 eV, indirect, from a point near k = (0.02, 0, 0.46) to a point near k = (0.33, 0, 0.42). At their nearest, the two edges' k-points lie 0.23 Å⁻¹ apart. The least direct gap is 1.40 eV, at a point near k = (0.25, 0, 0.41). Spin–orbit coupling, which is left out, may narrow this gap. In our tests on 207 iodides, pooled over methods from PBE and r²SCAN to hybrids and G₀W₀, it took 0.2 eV off the gap in the median, and up to 0.5. Here k is in the reciprocal axes of the conventional cell."]}, "run_times": {"this_calculation": ["revPBE+D3 single point (12 atoms, 36 k-points, spin-polarised): 10 s on 4 vCPUs (AMD EPYC).", "revPBE+D3 relaxation, 2 runs (12 atoms, 36 k-points): 8 s (2 steps) and 19 s (10 steps) on 4 vCPUs (AMD EPYC).", "revPBE+D3 relaxation (12 atoms, 120 k-points, 6 steps): 26 s on 16 vCPUs (AMD EPYC).", "revPBE+D3 single point with band energies, 5 runs (12 atoms, 36 k-points): from 7 s (bands at 10 k-points) to 31 s (bands at 69 k-points) on 4 vCPUs (AMD EPYC), summing to 77 s.", "s-dftd3, D3 dispersion energies at several volumes (12 atoms): 1 s on 4 vCPUs (AMD EPYC).", "Together these used 15 vCPU-minutes."]}}